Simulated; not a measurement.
{"formula": "MgP6N12H4", "space_group": "Cmce", "property": "refractive index and optical absorption", "method": {"name": "r²SCAN by independent particles, moved to HSE06's gap, without excitons, local fields, phonons or spin–orbit coupling", "program": "dft", "known_error": "In our tests on 54 crystals with direct gaps over 1.2 eV, it missed the refractive index measured below the gap by 3% on average, while Abbe numbers were about a quarter too high, and absorption near the edge was often only half the measured."}, "notes": ["The remaining notes are on the crystal's structure and ground state.", "The gap in r²SCAN is typically 20 to 30% too narrow, by our tests."], "structure": {"cell": {"a": 8.441, "b": 4.838, "c": 21.483}, "sites": [["Mg", "4a", 0, 0, 0], ["P", "8f", 0, 0.0965, 0.2889], ["P", "16g", 0.1646, 0.0041, 0.413], ["N", "8f", 0, 0.0772, 0.774], ["N", "8f", 0, 0.13, 0.4377], ["N", "16g", 0.1525, 0.0212, 0.3343], ["N", "16g", 0.1844, 0.1844, 0.0658], ["H", "16g", 0.2398, 0.0154, 0.1872]], "relaxed_in": "r²SCAN", "starting_structure": "a calculated one from the Materials Project"}, "values": {"refractive_index_at_long_wavelengths": 1.93, "electronic_permittivity": 3.71, "refractive_index_at_589_nm": 1.95, "refractive_index_at_589_nm_by_polarisation": {"along a": 1.96, "along b": 1.97, "along c": 1.93}, "birefringence_at_long_wavelengths": 0.04, "birefringence_at_589_nm": 0.046, "abbe_number": 51, "onset_of_direct_absorption_at_1_per_μm_eV": 5.86, "onset_above_band_gap_eV": 0.22, "onset_of_direct_absorption_at_10_per_μm_eV": 6.83, "direct_absorption_at_589_nm_per_μm": 0, "efficiency_of_an_ideal_solar_cell_0.5_μm_thick_by_direct_absorption_percent": 0.0}, "ground_state": {"method": "r²SCAN", "program": "dft", "energy_above_hull_meV_per_atom": 0, "magnetic_order": "none"}, "notes_on_the_results": {"notes": ["Every transition is moved up by 0.90 eV, which makes the least direct gap 5.68 eV, as in HSE06. The band gap in HSE06 is 5.64 eV, and without phonons nothing is absorbed between the two.", "The transition across r²SCAN's least direct gap, at Γ, is forbidden or nearly so: its Kane energy 2|p|²/m is under 0.01 eV. The first transition at that point whose mean Kane energy is 1 eV or more lies 0.22 eV higher.", "Some polarisation reaches 1 per μm at 5.82 eV, and at 6.40 eV all of them do, a spread of 0.57 eV. By axis, it is first reached at 6.40 eV along a, 5.82 eV along b and 6.28 eV along c.", "Up to 13 eV, the mean ε₂, smoothed, has a peak of 5.0 at 9.5 eV.", "The onsets share the error of HSE06's gap. In our tests on crystals other than halides to which it gave 4 to 6 eV, HSE06 missed 14 measured band gaps by 0.4 eV on average, nearly always too narrow, and 28 edges of absorption by as much, either way."]}, "run_times": {"this_property": ["HSE06 single point with band energies (46 atoms, 16 k-points, bands at 4 k-points): 36 s on 16 vCPUs (AMD EPYC).", "r²SCAN single point with independent-particle optics (46 atoms, 40 k-points, 109 empty bands): 11 min on 4 vCPUs (AMD EPYC).", "r²SCAN single point with independent-particle optics (46 atoms, 40 k-points, 1 k-point for the optics, 74 empty bands): 14 s on 16 vCPUs (AMD EPYC).", "Together these used 56 vCPU-minutes."]}}